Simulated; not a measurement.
{"film": "amorphous In–Ga–Zn oxide (In:Ga:Zn = 2:3:1)", "defect": "one F in place of an O", "series": "F atoms in place of O in amorphous In–Ga–Zn oxide (In:Ga:Zn = 2:3:1), from site to site", "method": "Plane-wave PAW DFT in our DFT code, at the one k-point (¼, ¼, ¼) and at the film's own fixed lattice. r²SCAN found the structures, with the middle of a smooth cutoff at 330 eV in the searches and then at 540 eV. HSE06, DD-PBE0 and HISS are single points at those structures, at 510 eV. DD-PBE0 has 1/ε∞ = 0.282 of exact exchange, by the film's calculated ε∞, and HISS is a double range-separated hybrid. An even number of electrons was relaxed without spin, and then tested for a lower magnetic state in r²SCAN, but not in the hybrids. \"HSE06, relaxed\" is no single point, but has each structure converged again in HSE06. At each charge DFT relaxed starting structures about the site. Where a first round of those gave a form of the wanted sort, with an even number of electrons, a learned potential proposed more. The lowest form of that sort was taken, which needn't be the lowest in the cell. Where hops were searched, it then settled, step by step, into any lower minimum that it reaches with its charge kept, either over less than 0.2 eV or, if that minimum is no hop away, by a way no higher than its lowest hop. The film wasn't annealed about it. At +1 it's the ion F⁻ at the chosen O's site, or within 2.5 Å of it. At −1, r²SCAN searched for a form that traps two further electrons on metals, of which one lies within 4.2 Å of that site or of the ion. Where there is none, or the level (+1/−1) lies over the conduction edge, it's a shallow donor as far as this search shows, and any such trap is at most metastable. Its starts had the ion at or beside its site, so that form and level are for an ion that has had no time to diffuse away. Parting into a neutral vacancy and a distant ion is often lower, and is estimated apart, where both were calculated. That adds the vacancy's formation energy to that of the added ion that is its cell's lowest in r²SCAN, with no interaction or barrier. Charge 0 wasn't searched, since all three traps of one electron that we tested gave it to the band in a larger cell. A formation energy has the Fermi level at the same method's conduction edge, counts F from ½F₂ and O from ½O₂ at rest, and has Kumagai and Oba's correction for a charge's images. A level (q/q′) is the Fermi level at which those charges' lowest forms tie. Unless they say otherwise, levels are counted from the same method's conduction edge in the perfect cell, with its atoms at rest, so a positive one is in the band. The valence edge is that cell's highest filled level, and a level under it means that the holes would rather be in the band. Two charges' forms may lie at different places, and what is calculated from both then includes the energy of that move. The edges are from a 2×2×2 mesh through Γ. Electrons that spread over more than a quarter of the atoms are the band's, and give no value. Atoms' charges and spins, lengths and harmonic wavenumbers are r²SCAN's, the last with all but the defect's own atoms held. A free energy adds the ideal gases, those atoms' modes and an O₂'s spin states, less the chosen O's three modes for each O of the film that those atoms include or replace, and no other change in the film's vibrations or edges. To see whether the glass itself had relaxed, each of r²SCAN's forms was undone and relaxed, which can miss a gain. A form one hop away wasn't, and may include one. It's the end of a hop that was recorded, and others may end lower. In, Ga and Zn count as bonded to O, F or N within 2.65, 2.35 and 2.5 Å, and to Cl within 0.35 more. Two anions are bonded within 2.1 Å, or 2.3 with Cl. A metal's count of O leaves out an added O₂. Its bond to O is broken or made if it passes that length by 0.15 Å on both sides. Coordinates are in Å from the middle of the defect's anions, or from the O that has most of a lone hole, as are a form's distances to the chosen site and to other forms. The film's change leaves out any atom that is added or taken out, with its bonds.", "film's_making": "The film is modelled by 8 cubic, periodic and stoichiometric cells of 174 atoms, with no surface and no hydrogen of their own. A learned potential cooled each from a melt, at 10 K/ps from 1,900 to 700 K, at no pressure. r²SCAN relaxed the cells to zero pressure, though a cube keeps a shear stress of about 1 GPa, and aged them: it put a vacancy (neutral, and +2) or a proton at each O, or a hydride beside each metal atom, relaxed, undid that and relaxed again, and kept any form that was over 0.04 eV lower with no O–O or metal–metal bond. A wider search can still find lower ones. A sputtered or ALD film isn't made so, and its structure may differ.", "known_errors": "At 30 sites of ten such defects in three compositions, r²SCAN's search was repeated with up to twice the starts and other random shakes. Of their 55 forms, 51 kept their energy within 0.05 eV. The other four differed by 0.3 to 0.5 eV (20 to 35% of r²SCAN's mean gap), two each way, so a search can miss a lower form. The two that fell were among the five traps beside F or Cl, so the level (+1/−1) may well be too high, there by 0.15 eV. In cells four times as large, relaxed again in r²SCAN at the lower cutoff and with no new search, 55 formation energies moved by 0.13 eV, and 39 levels by 0.12 (root mean squares; both about 9% of that gap). Those of charged added O, of two holes and of two trapped electrons moved by up to 0.5. At the same structures, 16 r²SCAN levels differed in VASP by 0.04 eV, and 47 formation energies by 0.08 (root mean squares; 3 and 6% of that gap). From each method's conduction edge, 27 two-electron levels of added O, and of N, F or Cl in an O's place, lay on average 0.60 eV higher in r²SCAN than in the RPA with G₀W₀'s edge, and 0.42 higher in HSE06 (20 and 14% of G₀W₀'s gap). DD-PBE0's and HISS's differed from the RPA's by 2 and 4% of it (root mean squares).", "lab_check": "No energy or level of this defect in an amorphous film was compared with a measurement, so those and their trends with composition are unchecked. In crystals, the enthalpies of making ZnF₂ and GaF₃ from their metals' oxides and F₂, with O₂ given off, were compared with measured ones, at 298 K and with r²SCAN's harmonic modes. HSE06's were 2.5% off (0.05 eV for each F; a root mean square), within our bar of 0.2 eV, r²SCAN's and DD-PBE0's 3%, and HISS's 6%. In crystalline In₂O₃ and ZnO, r²SCAN's search found no form that traps further electrons. That agrees with measured films of In₂O₃ and (Mg,Zn)O, in which F is a shallow donor, though most of their F gives no carrier. HSE06's gap of amorphous InGaZnO₄ is 21% under measured ones, and DD-PBE0's and HISS's are 8 to 9% over.", "cell": {"atoms": "In24 Ga36 Zn12 O102", "side_Å": 12.95, "film's_density_g/cm³": 5.81}, "site": "cell 3, site 137 (InGaZn2), an O that was chosen at random, apart from its cell's others", "that_O_in_the_perfect_film": {"its_metals_(and_how_many_O_each_has)": "Ga at 1.91 Å (5 O), Zn at 1.95 Å (4 O), Zn at 1.98 Å (4 O), In at 2.20 Å (6 O)", "Bader_charge_e": -1.3, "electron's_potential_energy_over_the_mean_at_O_eV": -0.59, "atoms_within_3.5_Å_of_it_xyz": "O 0.00 0.00 0.00; Ga 0.01 -1.44 1.25; Zn -1.29 1.39 0.46; Zn 1.55 1.21 0.26; In -0.53 -1.13 -1.81; O -0.83 -2.57 -0.20; O -2.39 0.18 1.52; O 1.71 -2.02 1.05; O 0.32 -0.51 2.98; O 1.01 3.00 -0.31; O -1.98 2.27 -1.16; O -2.84 -0.67 -1.43; O 3.21 0.48 -0.11; O 1.81 -1.73 -2.11; O -0.58 0.36 -3.22; O 1.54 1.98 2.19; In -2.90 -1.73 0.54; O -1.59 -2.13 2.18"}, "cell's_gap_eV": {"r²SCAN": 1.6, "HSE06": 2.73, "DD-PBE0": 3.75, "HISS": 3.66, "HSE06, relaxed": 2.84}, "calculated_static_permittivity_in_the_correction": 12.9, "charges": [{"charge": "+1", "starting_structures": "26, of which 1 went to another place or bonding", "it_is": "a fluoride ion", "its_anions": [{"atom": "F", "its_metals_(and_how_many_O_each_has)": "Zn at 2.02 Å (3 O), In at 2.11 Å (5 O), Zn at 2.35 Å (4 O)", "Bader_charge_e": -0.79}], "from_the_chosen_site_Å": 0.82, "film's_change": {"furthest_move": "Ga by 1.22 Å", "move_over_0.5_Å": "3 Ga, 3 In, 9 O and 3 Zn", "bonds_broken": "6 In–O, 4 Ga–O and 3 Zn–O", "bonds_made": "3 In–O, 4 Ga–O and 4 Zn–O"}, "atoms_within_3.5_Å_xyz": "F 0.00 0.00 0.00; Zn 1.33 1.02 1.13; In -0.92 -1.43 -1.25; Zn -1.45 1.74 0.62; O -1.85 0.14 1.75; Ga -0.66 -1.26 2.31; O 0.48 2.72 0.49; O 1.03 -1.91 1.87; O 2.84 0.23 0.43; O -0.77 -0.08 -2.79; O 1.53 -2.07 -1.39; O -2.19 1.84 -1.09; O -1.29 -2.75 0.38; O 1.89 0.92 -2.46; In 2.79 -1.77 0.59; O -3.12 -0.91 -0.88; Ga 0.14 1.50 -3.13", "its_own_atoms'_wavenumbers_cm⁻¹": [434, 245, 179], "formation_energy_eV": {"r²SCAN": -0.72, "HSE06": -0.51, "DD-PBE0": -0.06, "HISS": 0.01, "HSE06, relaxed": -0.42}, "of_which_the_images'_correction_in_r²SCAN_eV": 0.06, "to_add_for_a_free_energy_eV": {"against": "1 bar of F₂ and 0.2 bar of O₂"}}, {"charge": "−1", "starting_structures": "41, of which 23 shared their charge with a band, or had no bond to hold it", "it_is": "a fluoride ion, with two electrons trapped near it", "its_anions": [{"atom": "F", "its_metals_(and_how_many_O_each_has)": "Ga at 2.07 Å (4 O), In at 2.12 Å (4 O)", "Bader_charge_e": -0.8}], "trapped_electrons": {"of_the_highest_filled_level": "Zn with 3 O has 14% (and gains 0.42 e), Ga with 4 O has 12% (and gains 0.51 e), Zn with 3 O has 12% (and gains 0.32 e)", "closest_of_those_metals": "Zn–Zn at 2.42 Å, against 2.85 in the perfect film"}, "from_the_chosen_site_Å": 4.72, "film's_change": {"furthest_move": "In by 0.82 Å", "move_over_0.5_Å": "1 In and 1 Zn", "bonds_broken": "1 Zn–O"}, "atoms_within_3.5_Å_xyz": "F 0.00 0.00 0.00; Ga 1.32 0.83 1.36; In -0.49 -1.28 -1.62; O 2.35 1.23 -0.27; O 1.55 -0.92 1.96; O -0.15 1.96 1.86; O -1.15 0.40 -2.63; Ga -0.98 2.73 0.42; O -1.15 -2.35 1.35; O 0.08 2.98 -1.01; O -2.59 1.85 -0.03; O 1.33 -1.18 -2.73; Ga 0.40 -2.28 2.31; O -2.42 -2.03 -1.12", "its_own_atoms'_wavenumbers_cm⁻¹": [389, 205, 198], "trapped_electrons'_Kohn–Sham_level_from_the_conduction_edge_eV": {"r²SCAN": -1.05, "HSE06": -1.76, "DD-PBE0": -2.69, "HISS": -2.4, "HSE06, relaxed": -1.76}, "formation_energy_eV": {"r²SCAN": 0.75, "HSE06": 0.57, "DD-PBE0": 0.17, "HISS": 0.32, "HSE06, relaxed": 0.55}, "of_which_the_images'_correction_in_r²SCAN_eV": 0.12, "to_add_for_a_free_energy_eV": {"against": "1 bar of F₂ and 0.2 bar of O₂", "100 °C": -0.09}}], "between_the_charges'_forms_in_r²SCAN_Å": {"+1 and −1": 4.8}, "levels_from_the_conduction_edge_eV": {"(+1/−1)": {"r²SCAN": 0.74, "HSE06": 0.54, "DD-PBE0": 0.11, "HISS": 0.16, "HSE06, relaxed": 0.49}}, "stablest_of_these_charges_at_the_conduction_edge,_before_any_hop": {"r²SCAN": "+1", "HSE06": "+1", "DD-PBE0": "+1", "HISS": "+1", "HSE06, relaxed": "+1"}, "those_methods_agree_on_it": true, "formation_energy_of_this_site's_bare_vacancy,_before_any_settling_elsewhere,_by_charge_eV": {"+2": {"r²SCAN": 4.28, "HSE06": 4.5, "DD-PBE0": 5.44, "HISS": 5.78, "HSE06, relaxed": 4.63}, "0": {"r²SCAN": 3.87, "HSE06": 3.53, "DD-PBE0": 3.54, "HISS": 3.65, "HSE06, relaxed": 3.56}}, "energy_of_filling_it_from_½F₂,_with_electrons_at_the_conduction_edge_eV": {"from charge 0 to +1": {"r²SCAN": -4.59, "HSE06": -4.04, "DD-PBE0": -3.6, "HISS": -3.64, "HSE06, relaxed": -3.98}, "from charge +2 to +1": {"r²SCAN": -5.0, "HSE06": -5.01, "DD-PBE0": -5.5, "HISS": -5.77, "HSE06, relaxed": -5.05}}, "if_it_parts_into_that_vacancy_and_a_distant_ion": {"added_ions_compared_in_this_cell": 2, "formation_energy_of_the_lowest_at_−1_eV": {"r²SCAN": -3.47, "HSE06": -3.5, "DD-PBE0": -3.98, "HISS": -4.2, "HSE06, relaxed": -3.5}, "its_sum_with_the_neutral_vacancy's_eV": {"r²SCAN": 0.41, "HSE06": 0.03, "DD-PBE0": -0.44, "HISS": -0.56, "HSE06, relaxed": 0.06}, "that_sum_over_the_searched_form_at_−1_eV": {"r²SCAN": -0.35, "HSE06": -0.54, "DD-PBE0": -0.61, "HISS": -0.88, "HSE06, relaxed": -0.49}, "level_(+1/−1)_with_that_sum,_from_the_conduction_edge_eV": {"r²SCAN": 0.56, "HSE06": 0.27, "DD-PBE0": -0.19, "HISS": -0.28, "HSE06, relaxed": 0.24}}, "notes": ["At charge +1, this is the form into which it settled while its hops were searched, 0.61 eV under the first search's lowest in r²SCAN. ", "At charge −1 the ion lies 4.7 Å from its site, so that form may be better seen as an added ion near a neutral vacancy.", "At charge +1, the film doesn't go back once the defect is undone, but in r²SCAN stays 0.14 eV over where it began.", "In r²SCAN, HSE06, DD-PBE0, HISS and relaxed HSE06 it's a shallow donor here, unless the ion can leave its site behind, and this form at −1 is at most metastable."], "note_on_the_runs": "A run of rough relaxations has up to four, with the time of all and the steps of the longest.", "run_times": ["rough r²SCAN relaxations of a search, in our DFT code, 37 runs (174 atoms): 96 to 5,039 s each on 4 vCPUs (AMD EPYC, AMD EPYC 9755, Intel Xeon).", "relaxations with a learned potential, and not DFT (174 atoms): 6 s on one shared H100.", "r²SCAN relaxation and single point, in our DFT code, 5 runs (174 atoms): 210 to 767 s each on 8 vCPUs (AMD EPYC, AMD EPYC 9755, Intel Xeon).", "single points in HSE06, DD-PBE0, HISS, with the search for lower states, in our DFT code, 4 runs (174 atoms): 42 to 54 s each on one H100.", "HSE06 relaxation and single point, in our DFT code, 4 runs (174 atoms): 25 to 29 s each on one H100.", "r²SCAN force constants by finite differences, in our DFT code, 4 runs (174 atoms): 222 to 887 s each on 8 vCPUs (AMD EPYC, AMD EPYC 9755, Intel Xeon).", "the molecule F₂ in each method, with its modes, in our DFT code (2 atoms): 118 s on 8 vCPUs (AMD EPYC).", "the molecule O₂ in each method, in our DFT code (2 atoms): 42 s on one H200.", "rough r²SCAN relaxations of a search, in our DFT code (174 atoms): 38 s on 8 vCPUs (AMD EPYC).", "single points in r²SCAN, HSE06, DD-PBE0, HISS, with the search for lower states, in our DFT code (174 atoms): 139 s on one H100.", "single points in HSE06, with the search for lower states, in our DFT code (174 atoms): 41 s on one H100."]}